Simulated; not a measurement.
{"formula": "SiP2", "space_group": "Pbam", "property": "point defect", "of": {"defect": "C on P's site", "site": ["P", "4h", 0.0422, 0.8849, 0.5]}, "method": {"name": "r²SCAN+rVV10 supercell at one k-point, searched from several starting structures in PBEsol, corrected for its size, and set against HSE06's band edges", "program": "VASP 6.6.1, with our DFT code for the band edges and the permittivity, and pydefect 0.10.1 for the correction", "known_error": "Twenty-four acceptors' levels were 0.26 eV from measured ones on average, and mostly too deep; formation energies were 0.5 eV off for Schottky and Frenkel pairs, nearly all in halides, and a like calculation of neutral oxygen vacancies was 0.8 eV off."}, "notes": ["The remaining notes are on the crystal's structure and ground state.", "The gap in r²SCAN+rVV10 is typically 20 to 30% too narrow, by our tests."], "caution": "Some of these results are doubtful; see the notes after them.", "structure": {"cell": {"a": 9.917, "b": 14.535, "c": 3.439}, "sites": [["Si", "4g", 0.093, 0.1505, 0], ["Si", "4h", 0.1895, 0.7661, 0.5], ["P", "4g", 0.1709, 0.2959, 0], ["P", "4g", 0.2277, 0.5529, 0], ["P", "4h", 0.0422, 0.8849, 0.5], ["P", "4h", 0.1109, 0.6145, 0.5]], "relaxed_in": "r²SCAN+rVV10", "starting_structure": "a calculated one from the Materials Project"}, "values": {"host_band_gap_eV": 1.88, "stable_charges": [0, -1], "transition_levels": [{"charges": "0/-1", "above_valence_band_eV": 0.71, "below_conduction_band_eV": 1.17}], "formation_energy_with_fermi_level_at_valence_band_top_eV": {"+1": 2.57, "0": 1.95, "-1": 2.66}, "formation_energy_with_fermi_level_in_mid_gap_eV": 1.72, "growth_for_these_energies": {"favours_the_defect": "most", "chemical_potentials_from_elements_at_0_K_eV": {"C": -0.2, "P": 0.0}, "in_equilibrium_with": ["elemental P", "solid SiC from the Materials Project"]}, "unpaired_electrons": {"0": 1, "-1": 0}, "capture_of_a_carrier": {"charge_before": 0, "captures": "electron", "zero_phonon_line_eV": 1.17, "relaxation_energy_eV": 0.22, "mean_phonon_energy_meV": 51, "huang_rhys_factor": 4.4, "classical_barrier_to_nonradiative_capture_eV": 1.02, "emission_peak_if_radiative_eV": 0.95, "emission_width_at_300_K_eV": 0.29}}, "ground_state": {"method": "r²SCAN+rVV10", "program": "our DFT code", "energy_above_hull_meV_per_atom": 23, "magnetic_order": "none"}, "notes_on_the_results": {"notes": ["Charges from +1 to −1 were calculated, in a supercell of 72 atoms whose images lie 9.9 Å apart. There, at one mean-value k-point, away from Γ, VASP relaxed eleven defect structures with PBEsol, and then, with r²SCAN+rVV10, the best at each charge that the defect held. A relaxation stops, often at its first step in the second functional, once it is predicted to gain under 4 meV more in the first or 8 meV in the second, and that gain is counted. One that runs out of steps may have up to 50 meV left. The size correction (after Kumagai and Oba) uses a static permittivity of 7.4 to 10.9 by axis. Of three sites it is on the one that is lowest at a charge of −1, by 0.23 and 0.78 eV in PBEsol. Its other charges were started only there, and on another site its levels may differ. Of the four sites that P has, only three were calculated.", "Aligned by the mean electrostatic potential, HSE06's valence-band top lies 0.30 eV below r²SCAN+rVV10's, and its conduction-band bottom 0.17 eV above r²SCAN+rVV10's, whose gap is 1.41 eV with the supercell's settings. Unless it is said below, a deep level stays put while those edges move, so its depth changes by that edge's shift.", "At a charge of −1, it has 3 Si at 1.82 Å, where P had 3 Si at 2.25 Å, and lies 0.5 Å off the site. At a charge of 0, with one unpaired electron and 55% of the atoms' spin on one C, it has 3 Si at 1.86 Å, where P had 3 Si at 2.25 Å, and lies 0.7 Å off the site.", "At a charge of 0 the defect can capture an electron from the conduction-band bottom, which frees 1.17 eV. The atoms then move, by 1.1 amu^½ Å in mass-weighted distance, and give 0.22 eV to phonons, so the emission peaks at 0.95 eV. By the forces that set off that motion, the phonons' mean energy is 51 meV, and so the Huang–Rhys factor is 4.4. That makes the band 0.25 eV wide at half its height in the cold, and 0.29 eV at 300 K. The two states' parabolas cross 1.0 eV up, which is the classical barrier to capture without light. Any error in HSE06's gap passes into these energies. Stiff modes rule the phonons' mean energy, so the Huang–Rhys factor is a lower bound. In our tests in GaN, this method's emission peaks were 0.15 to 0.9 eV too low.", "At a charge of +1, where it isn't stable, the last carriers may be the band's own, which only so small a cell holds near the defect. Only the nearest neighbours are listed, so longer bonds may be left out.", "The remaining notes are on the crystal's structure and ground state.", "The crystal lies 23 meV per atom above another structure of this formula, a measured one (COD 8104412) in space group Pa-3, whose strongest bonds, judged by their lengths, form a three-dimensional network."]}, "run_times": {"this_property": ["Our DFT code, r²SCAN single point (24 atoms, 20 k-points): 10 s on 4 vCPUs (AMD EPYC).", "Our DFT code, r²SCAN single point (24 atoms, 84 k-points): 7 s on 16 vCPUs (AMD EPYC).", "Our DFT code, r²SCAN single point with band energies, 2 runs (24 atoms, 20 k-points): 8 s (bands at 24 k-points) and 10 s (bands at 43 k-points) on 16 vCPUs (AMD EPYC).", "Our DFT code, r²SCAN single point with band energies, 2 runs (24 atoms): 11 s (20 k-points, bands at 7 k-points) and 17 s (42 k-points, bands at 4 k-points) on 4 vCPUs.", "Our DFT code, HSE06 single point with band energies (24 atoms, 32 k-points, bands at 4 k-points): 3.3 min on 32 vCPUs (Intel Xeon).", "Our DFT code, r²SCAN DFPT Γ-point phonons, permittivity and Born charges with their ground state (24 atoms, 60 k-points, further k-points of its own for the field's response): 89 s on 16 vCPUs (AMD EPYC).", "pydefect, finite-size charge corrections, 12 runs: 2 to 3 s each on 4 vCPUs (AMD EPYC), summing to 25 s.", "Its runs, timed or not, include those on the perfect crystal, and any on an element, but not those behind its hull of competing phases."]}}